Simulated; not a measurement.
{"formula": "K3NaIn2Br6", "space_group": "C2/m", "property": "effective masses", "method": {"name": "r²SCAN+rVV10 without spin–orbit coupling or phonons, as the bare bands' conductivity masses, averaged over each edge's carriers at 300 K", "program": "The DFT code and BoltzTraP2 26.3.1", "known_error": "We have no test on bands as narrow as its holes', whose masses depend strongly on the functional, and whose real carriers often hop as small polarons, while in our tests the electrons' masses of 12 semiconductors were 8% off HSE06's."}, "notes": ["A carrier's mass is the harmonic mean over directions.", "The distance to the next band is the least at one k-point, among the states within 0.1 eV of the edge.", "Spin–orbit coupling on its heavy atoms can change the masses markedly.", "Coordinates of k are in the reciprocal axes of the conventional cell.", "The remaining notes are on the crystal's structure and ground state.", "The gap of a halide in r²SCAN+rVV10 is typically 25 to 35% too narrow, by our tests."], "values": {"electron_mass_mₑ": 0.59, "electron_masses_by_direction_mₑ": {"at 2° from a": 0.46, "along b": 0.47, "at 2° from the normal to the ab plane": 1.3}, "electron_density_of_states_mass_mₑ": 0.63, "effective_density_of_conduction_states_at_300_K_per_cm3": 1.3e+19, "conduction_bottom_at": "zone-boundary point k = (0, 0, 0.5)", "distance_to_the_next_conduction_band_eV": 1.05, "hole_mass_mₑ": 4.4, "hole_masses_by_direction_mₑ": {"at 4° from a": 3.0, "along b": 3.4, "at 4° from the normal to the ab plane": 19}, "hole_density_of_states_mass_mₑ": 8.1, "effective_density_of_valence_states_at_300_K_per_cm3": 5.8e+20, "valence_top_at": "Γ", "distance_to_the_next_valence_band_eV": 0.0}, "structure": {"cell": {"a": 7.979, "b": 13.795, "c": 7.819, "beta": 109.95}, "sites": [["K", "2a", 0, 0, 0], ["K", "4g", 0, 0.3266, 0], ["Na", "2d", 0, 0.5, 0.5], ["In", "4h", 0, 0.1641, 0.5], ["Br", "4i", 0.2691, 0, 0.7452], ["Br", "8j", 0.2373, 0.3431, 0.7422]], "relaxed_in": "r²SCAN+rVV10", "starting_structure": "a calculated one from the Alexandria database"}, "ground_state": {"method": "r²SCAN+rVV10", "program": "dft", "energy_above_hull_meV_per_atom": 42, "magnetic_order": "none"}, "notes_on_the_results": {"notes": ["The valence band comes within 0.02 eV of its top at the zone-boundary point k = (0, 0, 0.5) too."]}, "run_times": {"this_property": ["r²SCAN+rVV10 single point with band energies, 5 runs (12 atoms, 3×3×3 k-mesh): from 13 s (bands at 46 k-points) to 26 s (bands at 280 k-points) on 16 vCPUs (Intel Xeon), summing to 1.7 min.", "r²SCAN+rVV10 single point with band energies (12 atoms, 3×3×3 k-mesh, bands at 10 k-points): 12 s on 4 vCPUs (Intel Xeon).", "BoltzTraP2, band interpolation and Boltzmann transport (12 atoms, 3 bands, 563 irreducible k-points): 20 s on 4 vCPUs (AMD EPYC).", "Together these used 29 vCPU-minutes."]}}